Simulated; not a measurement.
{"formula": "Cs3SrCd2Cl9", "space_group": "P-3m1", "property": "electric field gradients and quadrupole couplings", "method": {"name": "r²SCAN+rVV10", "program": "dft", "known_error": "In our tests on 74 crystals, 83 quadrupole couplings of various elements lay typically 10% from the measured ones, and within 25% four times in five, though small ones can be far off."}, "notes": ["The gradients are for atoms at rest. Vzz is the tensor's principal value of largest size. A coupling is the size of eQVzz/h, for the isotope's tabulated quadrupole moment Q (Stone, IAEA, INDC(NDS)-0833, 2021). A site's number counts its element's sites in the structure's order.", "The remaining notes are on the crystal's structure and ground state.", "The gap of a halide in r²SCAN+rVV10 is typically 25 to 35% too narrow, by our tests."], "structure": {"cell": {"a": 7.548, "c": 9.287}, "sites": [["Cs", "1a", 0, 0, 0], ["Cs", "2d", "1/3", "2/3", 0.3265], ["Sr", "1b", 0, 0, 0.5], ["Cd", "2d", "1/3", "2/3", 0.8428], ["Cl", "3e", 0.5, 0, 0], ["Cl", "6i", 0.1731, 0.8269, 0.6779]], "relaxed_in": "r²SCAN+rVV10", "starting_structure": "a calculated one from the Alexandria database"}, "values": {"sites": {"Cs1": {"Vzz_1e21_V_per_m2": 0.52, "asymmetry": 0.0, "isotope": "133Cs", "quadrupole_coupling_size_MHz": 0.043, "highest_NQR_line_MHz": 0.009}, "Cs2": {"Vzz_1e21_V_per_m2": -0.014, "asymmetry": 0.0, "isotope": "133Cs", "quadrupole_coupling_size_MHz": 0.0011, "highest_NQR_line_MHz": 0.0002}, "Sr": {"Vzz_1e21_V_per_m2": -0.76, "asymmetry": 0.0, "isotope": "87Sr", "quadrupole_coupling_size_MHz": 5.59, "highest_NQR_line_MHz": 0.932}, "Cd": {"Vzz_1e21_V_per_m2": 0.24, "asymmetry": 0.0}, "Cl1": {"Vzz_1e21_V_per_m2": 12.1, "asymmetry": 0.01, "Vzz_axis": "towards a neighbouring Cd", "isotope": "35Cl", "quadrupole_coupling_size_MHz": 24.0, "highest_NQR_line_MHz": 12.0}, "Cl2": {"Vzz_1e21_V_per_m2": 6.85, "asymmetry": 0.02, "Vzz_axis": "along its bonds to Cd and Sr", "isotope": "35Cl", "quadrupole_coupling_size_MHz": 13.5, "highest_NQR_line_MHz": 6.76}}}, "ground_state": {"method": "r²SCAN+rVV10", "program": "dft", "energy_above_hull_meV_per_atom": 13, "magnetic_order": "none"}, "notes_on_the_results": {"notes": ["By Löwdin's projections, Cl1's p orbital along the axis of Vzz holds 1.80 electrons, and the two across it 1.91 each on average; Cl2's p orbital along the axis of Vzz holds 1.81 electrons, and the two across it 1.87 each on average. These counts move charge from anions to cations, so they compare only between sites with like neighbours, and to about 0.03 electron. In our tests an imbalance of under 0.2 electron followed the gradient poorly."]}, "run_times": {"this_property": ["r²SCAN+rVV10 single point with electric field gradients (15 atoms, 100 k-points): 13 s on 4 vCPUs (AMD EPYC).", "r²SCAN+rVV10 single point (15 atoms, 100 k-points): 20 s on 4 vCPUs (AMD EPYC).", "Together these used 2.2 vCPU-minutes."]}}